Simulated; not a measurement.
{"formula": "NaTaN2", "space_group": "R-3m", "property": "band gap under pressure", "method": {"name": "r²SCAN, from cells of slightly less and more volume with the shape and atoms relaxed, at 0 K", "program": "dft", "known_error": "In our tests of r²SCAN on nine mostly stiff crystals without moments, the gap's dE/d ln V was on average 1.0 eV from the measured one and its dE/dP 7 meV per GPa, though a soft crystal's error per GPa can be many times that."}, "notes": ["The slopes leave out spin–orbit coupling, which can change them.", "The remaining notes are on the crystal's structure and ground state.", "The gap in r²SCAN is typically 20 to 30% too narrow, by our tests."], "caution": "The crystal's structure or ground state is in some doubt; see the notes after the results.", "structure": {"cell": {"a": 3.121, "c": 16.905}, "sites": [["Na", "3a", 0, 0, 0], ["Ta", "3b", 0, 0, 0.5], ["N", "6c", 0, 0, 0.231]], "relaxed_in": "r²SCAN", "starting_structure": "a calculated one from the Materials Project"}, "values": {"gap_slope_with_pressure_meV_per_GPa": -8.7, "gap_slope_with_log_volume_eV": 1.18, "least_direct_gap_slope_with_log_volume_eV": -1.03, "hydrostatic_bulk_modulus_GPa": 136}, "ground_state": {"method": "r²SCAN", "program": "dft", "energy_above_hull_meV_per_atom": 0, "band_gap_eV": 1.63, "band_gap_with_spin_orbit_eV": 1.57, "magnetic_order": "none"}, "notes_on_the_results": {"notes": ["With 2% less and more volume (steps of 0.02 in ln V), and the shape and atoms relaxed, the pressure changes by +2.84 and −2.61 GPa, which is a bulk modulus of 136 GPa. Each 1% of volume changes a by 0.22% and c by 0.57%.", "The r²SCAN gap changes by −25 meV when squeezed and by +23 meV when stretched, so dE/d ln V is 1.18 eV and dE/dP is −8.7 meV per GPa.", "The least direct gap changes by +20 meV when squeezed and by −21 meV when stretched, so its dE/d ln V is −1.03 eV and its dE/dP is 7.5 meV per GPa.", "The remaining notes are on the crystal's structure and ground state.", "Learned potentials relaxed some other structures of this formula and put them higher, and DFT didn't calculate them, so one may still be lower."]}, "run_times": {"this_property": ["r²SCAN relaxation in a fixed cell, 5 runs (4 atoms, 864 k-points): from 7 s (1 step) to 10 s (3 steps) on 4 vCPUs (AMD EPYC), summing to 40 s.", "r²SCAN single point with band energies, 3 runs (4 atoms, 256 k-points, bands at 50 k-points): 5 to 6 s each on 4 vCPUs (AMD EPYC), summing to 16 s.", "Together these used 3.7 vCPU-minutes."]}}